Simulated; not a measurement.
{"formula": "Au2In2Bi", "space_group": "Cmc2_1", "property": "plasma frequency and Fermi velocity", "method": {"name": "r²SCAN", "program": "The DFT code and BoltzTraP2 26.3.1", "known_error": "In our tests on 28 metals, its plasma frequencies missed the measured ones by 13% in the median and were mostly too high, most of all in the magnets Fe and FeSn, at 1.7 and 2.6 times the measured."}, "notes": ["BoltzTraP2 interpolated the bands from 2830 irreducible k-points. The sums over the Fermi surface are at 300 K, without spin–orbit coupling. The plasma frequency is Drude's, unscreened. All electrons are taken to have one mean free path λ, which isn't calculated. Correlations that make electrons heavier are left out."], "values": {"plasma_frequency_eV": 4.91, "rms_fermi_velocity_1e5_m_per_s": 8.1, "resistivity_times_mean_free_path_1e-16_ohm_m2": 17.6, "lowest_plasma_frequency_eV": 4.25, "highest_plasma_frequency_eV": 5.87, "resistivity_times_mean_free_path_along_best_axis_1e-16_ohm_m2": 13.6, "resistivity_times_mean_free_path_along_worst_axis_1e-16_ohm_m2": 22.9}, "structure": {"cell": {"a": 4.224, "b": 19.203, "c": 5.844}, "sites": [["Au", "4a", 0, 0.1506, 0], ["Au", "4a", 0, 0.329, 0.1572], ["In", "4a", 0, 0.2737, 0.7093], ["In", "4a", 0, 0.4542, 0.453], ["Bi", "4a", 0, 0.0869, 0.4444]], "relaxed_in": "r²SCAN", "starting_structure": "a calculated one from the Alexandria database"}, "ground_state": {"method": "r²SCAN", "program": "dft", "energy_above_hull_meV_per_atom": 87, "magnetic_order": "none"}, "notes_on_the_results": {"notes": ["The plasma frequency is 5.87 eV along a, 4.45 along c and 4.25 along b, with a root mean square of 4.91. On their own k-mesh, these sums have 0.33 states per eV and atom at the Fermi level.", "The resistivity times λ is 13.6 × 10⁻¹⁶ Ω m² along a, 18.9 along c and 22.9 along b, with a harmonic mean of 17.6."]}, "run_times": {"this_property": ["r²SCAN single point with band energies, 11 runs (10 atoms, 216 k-points): from 15 s (bands at 68 k-points) to 71 s (bands at 944 k-points) on 16 vCPUs, summing to 7.6 min.", "BoltzTraP2, band interpolation and Boltzmann transport, 5 runs (10 atoms, 8 bands): from 8 s (170 irreducible k-points) to 61 s (2,830 irreducible k-points) on 4 vCPUs (AMD EPYC), summing to 1.8 min.", "Together these used 2.1 vCPU-hours."]}}